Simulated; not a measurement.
{"formula": "CdZnTe2", "space_group": "R3m", "property": "point defect", "of": {"defect": "interstitial H"}, "method": {"name": "DD-RSH-CAM supercell at one k-point, with the atoms held where r²SCAN+rVV10 left them after a search in PBEsol, and corrected for its size", "program": "VASP 6.6.1, with our DFT code for the band gap and the permittivities, and pydefect 0.10.1 for the correction", "known_error": "Hydrogen's levels were 0.13 eV from measured ones on average in eight semiconductors."}, "notes": ["Charges from +1 to −1 were calculated, in a supercell of 48 atoms whose images lie 11.8 Å apart. There, at one mean-value k-point, away from Γ, VASP relaxed twelve defect structures with PBEsol, and then, with r²SCAN+rVV10, the best at each charge that the defect held. A relaxation stops, often at its first step in the second functional, once it is predicted to gain under 4 meV more in the first or 8 meV in the second, and that gain is counted. One that runs out of steps may have up to 50 meV left. The size correction (after Kumagai and Oba) uses a static permittivity of 10.5 to 10.7 by axis.", "VASP then ran DD-RSH-CAM on four of the defect's structures and on the perfect cell, with the atoms held. Those are the states that were stable in r²SCAN or might become so, and the hybrid hasn't tested any other charge. The valence-band top is the perfect cell's highest level, moved by r²SCAN's step from its k-point to the true top, and the gap of 2.1 eV is DD-RSH-CAM's by our DFT code. These values leave out spin–orbit coupling, which narrows the ground state's gap by 0.27 eV. DD-RSH-CAM's share of exact exchange falls from 100% at short range to 13% at long range, which is the inverse of the crystal's electronic permittivity, and is half way between at 0.4 Å.", "Only its likeliest places were calculated, so a lower one may have been missed. Only the nearest neighbours are listed, so longer bonds may be left out.", "The remaining notes are on the crystal's structure and ground state.", "The gap in r²SCAN+rVV10 is typically 20 to 30% too narrow, by our tests.", "With spin–orbit coupling a gap in r²SCAN+rVV10 is usually too narrow, so it needn't be nearer the real one than the gap without."], "structure": {"cell": {"a": 4.446, "c": 21.933}, "sites": [["Cd", "3a", 0, 0, 0], ["Zn", "3a", 0, 0, 0.4977], ["Te", "3a", 0, 0, 0.128], ["Te", "3a", 0, 0, 0.6176]], "relaxed_in": "r²SCAN+rVV10", "starting_structure": "a calculated one from the Alexandria database"}, "values": {"host_band_gap_eV": 2.11, "stable_charges": [1, -1], "transition_levels": [{"charges": "+1/-1", "above_valence_band_eV": 1.15, "below_conduction_band_eV": 0.96}]}, "ground_state": {"method": "r²SCAN+rVV10", "program": "our DFT code", "energy_above_hull_meV_per_atom": 21, "magnetic_order": "none"}, "notes_on_the_results": {"notes": ["As the Fermi level rises through the gap, the defect's charge goes from +1 to −1. (+1/−1) lies 1.15 eV above the valence-band top and 0.96 eV below the conduction-band bottom. It takes more than one electron at once (negative U), and there the charge 0 lies 0.52 eV higher.", "Counting from the valence-band top, the study from r²SCAN+rVV10's energies, in HSE06's gap of 1.7 eV, has (+1/−1) at 0.87 eV. That puts (+1/−1) 0.82 eV below HSE06's conduction-band bottom.", "At a charge of +1, it has 1 Te at 1.71 Å and 1 Zn at 2.06 Å. At a charge of −1, it has 1 Zn at 1.62 Å, and one Zn atom has moved 1.1 Å towards it.", "The remaining notes are on the crystal's structure and ground state.", "Another structure of this formula, one from the Materials Project in space group I-42d, lies 18 meV per atom below the crystal."]}, "run_times": {"this_property": ["Our DFT code, r²SCAN DFPT permittivity and Born charges with their ground state (4 atoms, 196 k-points, 784-point k-mesh for the density and further k-points of its own for the field's response): 57 s on 4 vCPUs (AMD EPYC).", "Our DFT code, RPA@r²SCAN dielectric matrix at one q-point with its ground state (4 atoms, 4 k-points, 1,124 empty bands, 150 eV screening cutoff): 8 s on 16 vCPUs (AMD EPYC).", "Our DFT code, DD-RSH-CAM single point (4 atoms, 108 k-points): 24 s on 16 vCPUs (AMD EPYC).", "Our DFT code, r²SCAN single point, 2 runs (4 atoms): 6 s (108 k-points) and 7 s (338 k-points) on 4 vCPUs (AMD EPYC).", "Our DFT code, r²SCAN single point with band energies, 3 runs (4 atoms): from 4 s (108 k-points, bands at 3 k-points) to 15 s (196 k-points, bands at 4 k-points) on 4 vCPUs (AMD EPYC), summing to 27 s.", "Our DFT code, HSE06 single point (4 atoms, 108 k-points): 17 s on 16 vCPUs (AMD EPYC).", "Our DFT code, r²SCAN DFPT Γ-point phonons, permittivity and Born charges with their ground state (4 atoms, 196 k-points, 784-point k-mesh for the density and further k-points of its own for the field's response): 33 s on 16 vCPUs (AMD EPYC).", "pydefect, finite-size charge corrections, 19 runs: 2 to 4 s each on 4 vCPUs (AMD EPYC), summing to 57 s.", "Its runs, timed or not, include those on the perfect crystal, and the semilocal search for the defect's structures."]}}